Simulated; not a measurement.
{"formula": "La4NiRh", "space_group": "P2_1/m", "property": "optical response and colour of a metal", "method": {"name": "r²SCAN", "program": "dft", "known_error": "In our tests on 21 metals, its reflectance near 633 nm missed the measured one by 4 percentage points in the median, but by 19 to 28 in copper, TiN and AuAl₂, and in an earlier test by 38 in VN."}, "notes": ["The spectrum is that of independent particles, without local fields or spin–orbit coupling. The free electrons' damping isn't calculated, but taken as 0.1 eV. The transitions between bands are smeared by 0.1 eV, and their lifetimes, which would smooth peaks and dips, are left out.", "A reflectance is a flat surface's at normal incidence, and the colour is that of its mirror reflection in daylight. They and ε are means over polarisations. The film is free-standing and has that mean ε, and the sunlight is AM1.5G. The sphere is far smaller than the wavelength, and a value for a range is a mean over photon energy.", "r²SCAN misplaces the f levels of La, so the transitions from or to them are unreliable.", "The lowest plasmon is taken as the first energy at which ε₁ rises through zero with an ε₂ under 2, or under 5 if that zero is sharp. The strongest peak of energy loss can lie far higher. Over 8 eV ε₁ often grazes zero, so the plasmon can be many eV wide, and another zero could have counted. Its energy hasn't been tested against measurement."], "structure": {"cell": {"a": 6.559, "b": 7.082, "c": 7.783, "beta": 107.36}, "sites": [["La", "2e", 0.049, 0.25, 0.3899], ["La", "2e", 0.0498, 0.25, 0.8853], ["La", "4f", 0.4992, 0.0002, 0.2549], ["Ni", "2e", 0.7251, 0.25, 0.5564], ["Rh", "2e", 0.7444, 0.25, 0.0598]], "relaxed_in": "r²SCAN", "starting_structure": "a calculated one from the Alexandria database"}, "values": {"unscreened_plasma_energy_of_free_electrons_eV": 3.11, "least_unscreened_plasma_energy_over_polarisations_eV": 2.66, "polarisation_of_plasmon_and_onset": "in the direction in which the crystal conducts best", "lowest_plasmon_eV": 10.76, "interband_onset_eV": null, "reflectance_percent": {"450 nm": 52, "550 nm": 56, "633 nm": 58, "650 nm": 59}, "permittivity_at_633_nm": {"ε1": -5.0, "ε2": 18}, "interband_ε2": {"0.5 eV": 90, "0.75 eV": 60, "1 eV": 39, "1.25 eV": 31, "1.5 eV": 24, "2 eV": 17, "3 eV": 12, "5 eV": 6.1}, "plasmonic_quality_−ε1/ε2_at_633_nm": 0.29, "colour_CIELAB": {"L*": 80, "a*": 0, "b*": 4, "C*": 4}, "sunlight_absorbed_by_an_opaque_piece_percent": 38, "daylight_through_a_10_nm_film_percent": 27, "width_of_hyperbolic_range_eV": 0.0, "absorption_of_a_small_sphere_in_water_um2_per_um3": {"400 to 700 nm": 18, "700 to 1350 nm": 5.1}, "mean_interband_ε2_from_800_to_2500_nm": 45}, "ground_state": {"method": "r²SCAN", "program": "dft", "energy_above_hull_meV_per_atom": 38, "magnetic_order": "none"}, "notes_on_the_results": {"notes": ["The free electrons' plasma energy is 3.11 eV (3.5 at 5° from c, 3.1 nearly perpendicular to the bc plane and 2.7 along b). The plasmon is given for light polarised in the direction in which the crystal conducts best. With the transitions between bands, the lowest plasmon lies at 10.76 eV, where that polarisation's ε₁ rises through zero and ε₂, with the free electrons' part, is 0.53.", "For light polarised in the direction in which the crystal conducts best, the ε₂ of the transitions between bands is already over 1 at 0.3 eV, the lowest energy that is looked at, so no onset is given. A clear window, in which it stays under 1 just above the plasmon, is looked for only where the plasmon lies under 5 eV.", "At 633 nm, depending on the polarisation, the reflectance runs from 56 to 62%, a contrast of 6 points.", "The absorption of a small sphere of it in water has no strong, clear peak between 0.5 and 5 eV, but rises to 88 μm² per μm³ by 5 eV. The sphere's plasmon needs ε₁ near −3.5 and a small ε₂."]}, "run_times": {"this_property": ["r²SCAN single point with independent-particle optics (12 atoms, 160 k-points, 292 bands, k·p interpolation between the k-points): 2.0 min on 16 vCPUs (AMD EPYC)."]}}